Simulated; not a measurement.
{"formula": "Ca2ScAu2", "space_group": "P4/mbm", "property": "optical response and colour of a metal", "method": {"name": "r²SCAN", "program": "dft", "known_error": "In our tests on 21 metals, its reflectance near 633 nm missed the measured one by 4 percentage points in the median, but by 19 to 28 in copper, TiN and AuAl₂, and in an earlier test by 38 in VN."}, "notes": ["The spectrum is that of independent particles, without local fields or spin–orbit coupling. The free electrons' damping isn't calculated, but taken as 0.1 eV. The transitions between bands are smeared by 0.1 eV, and their lifetimes, which would smooth peaks and dips, are left out.", "A reflectance is a flat surface's at normal incidence, and the colour is that of its mirror reflection in daylight. They and ε are means over polarisations. The film is free-standing and has that mean ε, and the sunlight is AM1.5G. The sphere is far smaller than the wavelength, and a value for a range is a mean over photon energy. The dip is the lowest clear local minimum from 390 to 750 nm, and its place is only rough.", "r²SCAN puts the filled d bands of Au too high, so any transitions from them begin too low, in a true metal by some tenths of an eV.", "The lowest plasmon is taken as the first energy at which ε₁ rises through zero with an ε₂ under 2, or under 5 if that zero is sharp. The strongest peak of energy loss can lie far higher."], "structure": {"cell": {"a": 7.475, "c": 4.452}, "sites": [["Ca", "4g", 0.1669, 0.6669, 0], ["Sc", "2b", 0, 0, 0.5], ["Au", "4h", 0.3619, 0.8619, 0.5]], "relaxed_in": "r²SCAN", "starting_structure": "a calculated one from the Alexandria database"}, "values": {"unscreened_plasma_energy_of_free_electrons_eV": 2.7, "least_unscreened_plasma_energy_over_polarisations_eV": 2.48, "polarisation_of_plasmon_and_onset": "along c", "lowest_plasmon_eV": 3.98, "interband_onset_eV": null, "width_of_clear_window_above_plasmon_eV": 0.0, "reflectance_percent": {"450 nm": 66, "550 nm": 62, "633 nm": 63, "650 nm": 64}, "permittivity_at_633_nm": {"ε1": -9.3, "ε2": 15}, "dip_in_reflectance": {"wavelength_nm": 570, "reflectance_percent": 61}, "interband_ε2": {"0.5 eV": 53, "0.75 eV": 53, "1 eV": 37, "1.25 eV": 31, "1.5 eV": 29, "2 eV": 15, "3 eV": 3.8, "5 eV": 5.3}, "plasmonic_quality_−ε1/ε2_at_633_nm": 0.61, "colour_CIELAB": {"L*": 83, "a*": 1, "b*": -3, "C*": 3}, "sunlight_absorbed_by_an_opaque_piece_percent": 36, "daylight_through_a_10_nm_film_percent": 31, "width_of_hyperbolic_range_eV": 0.0, "absorption_of_a_small_sphere_in_water_um2_per_um3": {"400 to 700 nm": 30, "700 to 1350 nm": 5.0}, "mean_interband_ε2_from_800_to_2500_nm": 40}, "ground_state": {"method": "r²SCAN", "program": "dft", "energy_above_hull_meV_per_atom": 86, "magnetic_order": "none"}, "notes_on_the_results": {"notes": ["The free electrons' plasma energy is 2.70 eV (2.5 across c and 3.1 along c). The plasmon is given for light polarised along c, where the crystal conducts best. That polarisation's ε₁ first rises through zero at 1.20 eV, but with an ε₂ of 24 that is too damped to count as a plasmon. The lowest zero that is sharp, or has little loss, is the plasmon at 3.98 eV. By axis, the lowest plasmons are: 4.25 eV (a zero at 0.51 eV is too damped) across c and 3.98 eV (a zero at 1.20 eV is too damped) along c.", "Up to 8 eV, the mean ε₂ of the transitions between bands has a local peak of 6.3 at 5.4 eV. For light polarised along c, the ε₂ of the transitions between bands is already over 1 at 0.3 eV, the lowest energy that is looked at, so no onset is given. It is over 1 at the plasmon, so no clear window, in which it would stay under 1, opens there.", "At 633 nm, depending on the polarisation, it reflects 66% across c and 58% along c, a contrast of 8 points.", "Between 0.5 and 5 eV, a small sphere of it in water absorbs with its most prominent peak at 3.33 eV, where its cross-section for each volume is 92 μm² per μm³ and ε is −2.8 + 2.9i for the polarisation that absorbs most. The sphere's plasmon needs ε₁ near −3.5 and a small ε₂.", "From 5.30 eV to 6.37 eV, ε₁ is negative for one polarisation and positive for another, and that is the widest of several such stretches. But to count as hyperbolic it has to be larger in size than ε₂ in both, and no such range is 0.05 eV wide. Within that stretch it comes nearest at 5.76 eV, where ε is −1.7 + 4.7i across c and 2.5 + 5.8i along c."]}, "run_times": {"this_property": ["r²SCAN single point with independent-particle optics (10 atoms, 224 k-points, 112-point k-mesh for the optics, 170 bands, k·p interpolation between the k-points): 1.8 min on 4 vCPUs (Intel Xeon)."]}}